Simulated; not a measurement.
{"formula": "InAlN2", "space_group": "Pmc2_1", "property": "self-trapping of a carrier as a small polaron", "of": {"carrier": "electron"}, "method": {"name": "r²SCAN supercell at one k-point, searched from several distortions in PBEsol, with the carrier's self-interaction avoided by taking its energy from an orbital of the distorted, neutral cell and its forces from a run with a twentieth of it", "program": "VASP 6.6.1, with our DFT code for the permittivities", "known_error": "In 34 cases in oxides and halides, of which only three were free holes, it agreed with measurement on whether a carrier traps itself."}, "notes": ["A starting distortion around a single atom was calculated for In, and for no other element.", "The remaining notes are on the crystal's structure and ground state.", "The gap in r²SCAN is typically 20 to 30% too narrow, by our tests."], "structure": {"cell": {"a": 3.294, "b": 5.771, "c": 5.372}, "sites": [["In", "2a", 0, 0.176, 0], ["Al", "2b", 0.5, 0.3394, 0.4984], ["N", "2a", 0, 0.1893, 0.5937], ["N", "2b", 0.5, 0.3659, 0.1484]], "relaxed_in": "r²SCAN", "starting_structure": "an ordered model of a disordered alloy, made by putting other elements into a structure from the Materials Project or the Crystallography Open Database and relaxing it with the learned potential PET-OMat"}, "values": {"trapping_energy_eV": 0.0}, "ground_state": {"method": "r²SCAN", "program": "our DFT code", "energy_above_hull_meV_per_atom": 39, "magnetic_order": "none"}, "notes_on_the_results": {"notes": ["The supercell has 64 atoms, and its images lie 10.3 Å apart. In that cell, at one mean-value k-point, away from Γ, VASP relaxed two starting distortions with PBEsol, in which none bound the electron, and then the likeliest of them with r²SCAN. In r²SCAN, at that k-point, the undistorted cell's lowest empty orbital is 71% on N, 22% on In and 6% on Al, counting only what lies within spheres about the atoms, which would miss much of it if it is s-like.", "No self-trapped electron was found. From the likeliest starting structure it spread too far to count as localised in both functionals, even when the forces that it exerts on the atoms were artificially increased. So the trapping energy is given as 0. A large polaron, wider than the cell, isn't ruled out.", "The remaining notes are on the crystal's structure and ground state.", "Another structure of this formula, one from the Materials Project in space group Pna2_1, lies 26 meV per atom below the crystal."]}, "run_times": {"this_property": ["Our DFT code, r²SCAN single point (8 atoms, 90 k-points): 6 s on 4 vCPUs (AMD EPYC).", "Our DFT code, r²SCAN DFPT Γ-point phonons, permittivity and Born charges with their ground state (8 atoms, 144 k-points, further k-points of its own for the field's response): 22 s on 16 vCPUs (AMD EPYC)."]}}